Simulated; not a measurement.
{"formula": "Nb3Ir", "space_group": "Pm-3n", "property": "sound speeds, the Debye temperature, and rough estimates of the thermal conductivity", "method": {"name": "Christoffel's equation for sound, starting from the crystal as relaxed in PBEsol", "program": "dft", "run_in": "PBEsol", "by_quantity": ["Debye temperature, longitudinal speed of sound, transverse speed of sound: PBEsol, from the elastic constants"], "in_general": "The elastic constants, from strained cells in the ground state's own method, give the speeds and the Debye temperature. Cahill's model gives the conductivity of a glass, and Slack's formula a rough one for the crystal, with no scattering calculated and the anharmonicity guessed from Poisson's ratio. In our test on 51 measured crystals, with r²SCAN's elastic constants, Slack's was typically off by a factor of 2.6, either way. The ground state's own program gives the stresses. Our own scripts fit the elastic constants to them, and apply the published formulas."}, "structure": {"cell": {"a": 5.111}, "sites": [["Nb", "6c", 0.25, 0, 0.5], ["Ir", "2a", 0, 0, 0]], "relaxed_in": "PBEsol", "starting_structure": "a measured one from the Crystallography Open Database"}, "values": {"longitudinal_sound_speed_of_a_polycrystal_in_km/s": 5.73, "shear_sound_speed_of_a_polycrystal_in_km/s": 3.04, "Debye_mean_of_the_sound_speeds_in_km/s": 3.37, "highest_sound_speed_in_any_direction_in_km/s": 6.23, "lowest_sound_speed_in_any_direction_in_km/s": 2.66, "acoustic_impedance_of_a_polycrystal_in_MRayl": 67.1, "Debye_temperature_from_the_elastic_constants_in_K": 392, "least_lattice_thermal_conductivity_at_300_K_by_Cahill's_model_in_W/(m_K)": 0.89, "lattice_thermal_conductivity_at_300_K_by_Slack's_formula_in_W/(m_K)": null}, "notes_on_the_results": {"notes": ["Sound, from the elastic constants by the DFT code's PBEsol: in a polycrystal 5.73 km/s lengthwise and 3.04 in shear, from a bulk modulus of 240 GPa, a shear modulus of 108 GPa and a density of 11.72 g/cm³. Its acoustic impedance is 67.1 MRayl.", "The three waves' speeds in km/s are 6.23, 2.66 and 2.66 along a. Over all directions they range from 2.66 to 6.23.", "Debye temperature: 392 K, from a mean speed of 3.37 km/s, which is over the single crystal's directions and weights the slowest waves most.", "Cahill's model gives 0.89 W/(m K) at 300 K for the conductivity that its lattice would have as a glass, which is roughly the least that it could have.", "In PBEsol it is a metal, whose electrons carry and scatter heat, so Slack's estimate is left out."]}, "run_times": {"this_calculation": ["PBEsol relaxation in a fixed cell for the elastic constants, 2 runs (8 atoms, 13×13×13 k-mesh): 32 s (3 steps) and 43 s (4 steps) on 16 vCPUs (Intel Xeon)."]}}